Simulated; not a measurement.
{"formula": "BaAg2NpBr8", "space_group": "P-1", "property": "electric field gradients and quadrupole couplings", "method": {"name": "r²SCAN+U (U = 1 eV on Np)", "program": "dft", "known_error": "In our tests on 74 crystals, none a known magnet or with a U, 83 quadrupole couplings lay typically 10% from the measured ones, but small ones can be far off, and in four salts with nearly degenerate d orbitals Fe's Mössbauer splittings were mostly 1.6 to 3 times too large."}, "notes": ["The gradients are for atoms at rest. Vzz is the tensor's principal value of largest size. A coupling is the size of eQVzz/h, for the isotope's tabulated quadrupole moment Q (Stone, IAEA, INDC(NDS)-0833, 2021). A site's number counts its element's sites in the structure's order.", "Spin–orbit coupling is left out, which can move the gradients at and beside Np. In our tests it moved some heavy elements' by next to nothing, and Bi's in Bi₂Se₃ by over half.", "The gradients are those of the magnetic state, whose order, uneven filling of the orbitals or slight distortion can give a site a gradient or an asymmetry that the structure's symmetry forbids. Where it makes a site's atoms differ, the largest is given. An NQR line leaves out the hyperfine field of that order, which would split it.", "The remaining notes are on the crystal's structure and ground state.", "The ground state's moments on neptunium are the spins alone, without the orbital moments that spin–orbit coupling brings. The real moments on neptunium, and their order, may be quite different, or they may vanish.", "r²SCAN+U can choose the wrong magnetic order, or give one to a crystal that really has none."], "caution": "Some of these results are doubtful; see the notes after them.", "values": {"sites": {"Ag": {"Vzz_1e21_V_per_m2": -8.59, "asymmetry": 0.66}, "Ba": {"Vzz_1e21_V_per_m2": 8.61, "asymmetry": 0.51, "isotope": "137Ba", "quadrupole_coupling_size_MHz": 49.1, "highest_NQR_line_MHz": 25.6}, "Np": {"Vzz_1e21_V_per_m2": null}, "Br1": {"Vzz_1e21_V_per_m2": 9.4, "asymmetry": 0.72, "Vzz_axis": "at 16° to its shortest bond (to Np)", "isotope": "79Br", "quadrupole_coupling_size_MHz": 70.2, "highest_NQR_line_MHz": 38.0}, "Br2": {"Vzz_1e21_V_per_m2": 10.4, "asymmetry": 0.76, "Vzz_axis": "towards a neighbouring Np", "isotope": "79Br", "quadrupole_coupling_size_MHz": 77.4, "highest_NQR_line_MHz": 42.2}, "Br3": {"Vzz_1e21_V_per_m2": -15.5, "asymmetry": 0.58, "Vzz_axis": "at 89° to its shortest bond (to Ag)", "isotope": "79Br", "quadrupole_coupling_size_MHz": 116, "highest_NQR_line_MHz": 61.1}, "Br4": {"Vzz_1e21_V_per_m2": 10.5, "asymmetry": 0.95, "Vzz_axis": "towards a neighbouring Ag", "isotope": "79Br", "quadrupole_coupling_size_MHz": 78.5, "highest_NQR_line_MHz": 44.8}}}, "structure": {"cell": {"a": 6.806, "b": 7.212, "c": 9.354, "alpha": 69.68, "beta": 90.07, "gamma": 79.57}, "sites": [["Ag", "2i", 0.5094, 0.3108, 0.1914], ["Ba", "1a", 0, 0, 0], ["Np", "1b", 0, 0, 0.5], ["Br", "2i", 0.0884, 0.2665, 0.2149], ["Br", "2i", 0.1324, 0.2208, 0.6568], ["Br", "2i", 0.3735, 0.7628, 0.5249], ["Br", "2i", 0.4425, 0.7338, 0.0735]], "relaxed_in": "r²SCAN+U (U = 1 eV on Np)", "starting_structure": "a calculated one from the Alexandria database"}, "ground_state": {"method": "r²SCAN+U", "program": "dft", "energy_above_hull_meV_per_atom": 39, "magnetic_order": "ferromagnetic", "kind_of_order_is_decided_in_this_method": false}, "notes_on_the_results": {"notes": ["In 10²¹ V/m², Vzz comes out as +12.0 (asymmetry 0.97) at Np. That isn't given as a value, since the f shell may be partly filled, and this calculation can't be relied on for which of its orbitals are filled.", "By Löwdin's projections, Br2's p orbital along the axis of Vzz holds 1.69 electrons, and the two across it 1.81 each on average; Br3's p orbital along the axis of Vzz holds 1.86 electrons, and the two across it 1.73 each on average; Br4's p orbital along the axis of Vzz holds 1.80 electrons, and the two across it 1.87 each on average. These counts move charge from anions to cations, so they compare only between sites with like neighbours, and to about 0.03 electron. In our tests an imbalance of under 0.2 electron followed the gradient poorly.", "Where the asymmetry is near 1, Vzz's sign and axis say little.", "The remaining notes are on the crystal's structure and ground state.", "The magnetic order is undecided, since the lowest states are too close to rank with confidence.", "The electrons with a U may settle in several states, and this is the lowest that a search found in this cell."]}, "run_times": {"this_property": ["r²SCAN+U single point with electric field gradients (12 atoms, 120 k-points, spin-polarised): 87 s on 16 vCPUs (Intel Xeon).", "r²SCAN+U single point (12 atoms, 120 k-points, spin-polarised): 37 s on 16 vCPUs (AMD EPYC).", "Together these used 33 vCPU-minutes."]}}